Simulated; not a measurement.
{"formula": "KPu2I6", "space_group": "P-31m", "property": "relaxed structure and formation energy", "method": {"name": "r²SCAN+U (U = 1 eV on Pu)", "program": "dft", "known_error": "On 18 oxides and halides of Np and Pu in our tests, each left out of the fit of its elements' energies, it missed measured formation enthalpies by 0.04 eV per atom on average, but, partly against estimated enthalpies, it put some halides 0.05 to 0.27 too low."}, "notes": ["A learned potential took the relaxation's first steps, and DFT finished it. No distortion of lower symmetry was looked for, except any that an order of spins or orbitals brings, so the crystal may be unstable against one.", "The values with spin–orbit coupling rest on a further run, with no atom moved and the spins started along c. All the others leave it out.", "The hull is built from a list of measured and predicted phases of these elements, in the same method. Most of those were relaxed by a learned potential and then loosely by DFT, which in a few left the potential's cell as it was.", "The energies of the metals with a U, and of O₂, F₂ and Cl₂, each have a shift that is fitted to measured formation enthalpies.", "The density takes Pu's mass number as 244.", "The formation energy is relative to bcc K, Pu's fitted energy and solid I₂.", "Our list of phases has no other structure of this formula, so none was compared.", "In our tests, r²SCAN+U put plutonium's dihalides, Pu₂Cl₅ and Pu₂Br₅ 40 to 110 meV per atom below mixtures of the metal and the trihalide. That is doubtful, since a study of the phase diagram of Pu and PuCl₃ found no lower chloride (Los Alamos report LADC-5728).", "The moments on plutonium are the spins alone, without the orbital moment, which opposes the spin and is usually as large or larger. The real moments on plutonium, and their order, may be quite different, or they may vanish. With five 5f electrons plutonium's real moment is about 1 μB at most, and with six it is zero, so a larger spin here doesn't mean a larger real moment.", "Plutonium has no stable isotope, so this crystal is radioactive.", "The formation energy isn't corrected for spin–orbit coupling.", "In our tests on NpO₂ and PuO₂, the gap in r²SCAN+U was 0.9 to 1.4 eV too narrow (against the measured gaps in McCleskey et al., J. Appl. Phys. 113, 013515, 2013).", "r²SCAN+U can choose the wrong magnetic order, or give one to a crystal that really has none."], "caution": "Some of these results are doubtful; see the notes after them.", "values": {"formation_energy_eV_per_atom": -1.57, "energy_above_hull_meV_per_atom": 0, "band_gap_eV": 0.21, "gap_is_direct": true, "least_direct_gap_eV": 0.21, "density_g_per_cm3": 4.9, "volume_Å3_per_atom": 48.51, "magnetic_order": "ferromagnetic", "kind_of_order_is_decided_in_this_method": false, "net_moment_μB_per_formula_unit": 11.0, "band_gap_with_spin_orbit_eV": 0.2, "dimensions_of_bonding": 3, "is_polar": false, "nearest_neighbours_Å": {"Pu–I": 3.18, "K–I": 3.55}, "neighbours": {"K": "6 I at 3.55 Å [KI₆ octahedron]", "Pu": "6 I at 3.18 Å [PuI₆ octahedron, angles 85 to 96°]", "I": "2 Pu at 3.18 Å (95° apart) and 1 K at 3.55 Å"}, "lowest_mixture_of_other_formulas": [{"formula": "KPu3I8", "space_group": "R-3m", "share_of_atoms": 0.444, "formation_energy_eV_per_atom": -1.539, "structure_is_from": "Alexandria"}, {"formula": "K2PuI5", "space_group": "Pnma", "share_of_atoms": 0.296, "formation_energy_eV_per_atom": -1.615, "structure_is_by_analogy": true}, {"formula": "Pu2I5", "space_group": "P2_1/m", "share_of_atoms": 0.259, "formation_energy_eV_per_atom": -1.508, "structure_is_by_analogy": true}], "energy_above_that_mixture_meV_per_atom": -16}, "structure": {"cell": {"a": 8.114, "c": 7.657}, "sites": [["K", "1a", 0, 0, 0], ["Pu", "2d", "1/3", "2/3", 0.5], ["I", "6k", 0.3627, 0, 0.2591]], "relaxed_in": "r²SCAN+U (U = 1 eV on Pu)", "before_relaxation": {"source": "a guess, made by putting other elements into another crystal's structure, and relaxing or resizing it with learned potentials", "space_group": "P-31m", "cell": {"a": 8.09, "c": 7.785}, "sites": [["K", "1a", 0, 0, 0], ["Pu", "2d", "1/3", "2/3", 0.5], ["I", "6k", 0.3521, 0, 0.2708]]}}, "notes_on_the_results": {"notes": ["Through its 6 I, Pu shares edges with 3 Pu. That count leaves out K.", "The magnetic order is undecided, since the lowest states are too close to rank with confidence.", "An order of the f orbitals strains the crystal by up to 1.1% and shifts atoms by up to 0.03 Å, which is averaged out in the structure that is given.", "Occupations of the f shells' natural orbitals, out of 1 for each spin, with U = 1 eV on Pu: Pu, majority 1.00 × 4, 0.99, 0.52, 0.04 and minority 0.02 × 3, 0.01 × 3, 0.00. These 5f orbitals are found without spin–orbit coupling, which would mix them, so the real states are combinations of them.", "The electrons with a U may settle in several states, and this is the lowest that a search found in this cell. The orbitals with a U have less symmetry than the starting structure, and the atoms were free to follow. An order of f orbitals can distort a crystal far more here than it really does.", "The band gap is direct, at M. Both edges of the gap belong to the majority spin.", "Spin–orbit coupling changes the gap by at most a third, and on average narrows the direct gaps by under a third of the least one, so the bands are taken not to be inverted by it."]}, "run_times": {"relaxation_and_ground_state": ["The learned potential PET-OMat, first guess at the structure, which DFT may not use (9 atoms): 9 s on 4 vCPUs (AMD EPYC).", "r²SCAN+U single point, 10 runs (9 atoms, spin-polarised): from 18 s (16 k-points, light settings) to 65 s (3×3×3 k-mesh) on 4 vCPUs (AMD EPYC), summing to 6.0 min.", "r²SCAN+U single point, 13 runs (spin-polarised): from 15 s (18 atoms, 24 k-points, light settings) to 94 s (18 atoms, 32 k-points, light settings) on 16 vCPUs, summing to 9.0 min.", "r²SCAN+U search for the lowest filling of the orbitals, 3 runs (9 atoms, spin-polarised, light settings): from 20 s (8 k-points) to 3.9 min (2×2×2 k-mesh) on 4 vCPUs (AMD EPYC), summing to 5.8 min.", "r²SCAN+U relaxation, 6 runs (spin-polarised): from 50 s (9 atoms, 48 k-points, 2 steps) to 4.7 min (9 atoms, 45 k-points, 14 steps) on 16 vCPUs, summing to 16 min.", "r²SCAN+U single point, with its SCF unconverged (9 atoms, 3×3×3 k-mesh, spin-polarised): 1.7 min on 4 vCPUs (AMD EPYC).", "r²SCAN+U single point with band energies, 2 runs (9 atoms, 96 k-points, spin-polarised): 43 s (bands at 53 k-points) and 78 s (bands at 84 k-points) on 16 vCPUs (Intel Xeon).", "r²SCAN+U single point with band energies (9 atoms, 36 k-points, bands at 12 k-points, spin-polarised): 67 s on 4 vCPUs (AMD EPYC).", "r²SCAN+U+SOC single point with band energies, 2 runs (9 atoms, 36 k-points): 7.2 min (bands at 12 k-points) and 24 min (with a search for the band edges over many further k-points) on 16 vCPUs (Intel Xeon).", "Together these used 16 vCPU-hours."]}}